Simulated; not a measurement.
{"formula": "LaIrZn2", "space_group": "Cmcm", "property": "orbital make-up of the electronic states", "method": {"name": "r²SCAN, with Löwdin's projections of the states", "program": "our DFT code", "known_error": "In our tests on 61 crystals, our DFT code and VASP agreed within 0.05 eV on a centre and 1 point on a share nine times in ten, but another choice of orbitals often changes a share by 10 to 60% of itself, and typically moves a centre by 0.1 eV, or by 0.3 for an early metal's d and 0.7 for a metal's p."}, "notes": ["Our DFT code projects the states on free atoms' orbitals, made orthogonal by Löwdin's method, and our own script averages over energy, so counts and shares are approximate.", "A shell's centre is the mean energy of the middle 80% of its filled states, over all its element's atoms, and its marks are the means around their 10% and 90% points. Its count includes its share of the bonds, so a formally empty shell has one too.", "In our tests against measurement (in arXiv:1505.05245 and arXiv:2007.11150), r²SCAN put the d states of Zn and Cd 1.6 to 3.2 eV too high.", "Energies are from the Fermi level, and states are counted down to −12 eV, or −17 for La 5d and Zn 3d. A shell may have gaps between its marks, so its centre is a mean and needn't be a level. Weight in a distant band can pull a mark far out, and the centre too.", "Densities of states are of both spins, and are converged to about 5%, except beside narrow peaks and in dips. Those at the Fermi level are averaged over about 0.1 eV, so beside a steep edge they take in its tail.", "The rest of the states lies in shells that aren't named, such as most elements' outer s, or in no orbital, as between the atoms. Most metals' empty p shells aren't projected on, so their neighbours' counts and shares take in part of that weight.", "The d shell of La is wide enough to take in part of the neighbours' states, so its weight in the filled states and at the Fermi level can be too high.", "The f shell of La is empty in the free atom, so its count is mixed in from other states, and its weight in the filled states and at the Fermi level depends much on the projection.", "These states are calculated without spin–orbit coupling, which would split Ir 5d."], "caution": "The crystal's structure or ground state is in some doubt; see the notes after the results.", "values": {"filled_shells": {"La 5d": {"electrons_per_atom": 2.6, "centre_eV": -2.69, "lower_mark_eV": -5.8, "upper_mark_eV": -0.4}, "La 4f": {"electrons_per_atom": 0.3, "centre_eV": -1.71, "lower_mark_eV": -4.1, "upper_mark_eV": -0.2}, "Ir 5d": {"electrons_per_atom": 8.4, "centre_eV": -2.47, "lower_mark_eV": -4.4, "upper_mark_eV": -1.1}, "Zn 3d": {"electrons_per_atom": 10.0, "centre_eV": -7.19, "lower_mark_eV": -7.5, "upper_mark_eV": -6.9}}, "states_at_the_fermi_level_per_eV_per_atom": 0.52, "mean_states_per_eV_per_atom_in_ranges_from_the_fermi_level": {"−1.5 to 0 eV": 0.52, "−0.3 to 0 eV": 0.55, "0 to 0.3 eV": 0.47, "0 to 1.5 eV": 0.52}, "shares_at_the_fermi_level_percent": {"La 5d": 34, "Ir 5d": 22, "La 4f": 6, "Zn 3d": 1, "the rest": 37}, "states_at_the_fermi_level_per_eV_per_atom_of_its_element": {"La 5d": 0.71, "La 4f": 0.13, "Ir 5d": 0.46, "Zn 3d": 0.011}}, "structure": {"cell": {"a": 4.151, "b": 10.057, "c": 7.59}, "sites": [["La", "4c", 0, 0.0636, 0.25], ["Ir", "4c", 0, 0.7893, 0.25], ["Zn", "8f", 0, 0.3427, 0.0523]], "relaxed_in": "r²SCAN", "starting_structure": "a calculated one from the Alexandria database"}, "ground_state": {"method": "r²SCAN", "program": "our DFT code", "energy_above_hull_meV_per_atom": 18, "magnetic_order": "none"}, "notes_on_the_results": {"notes": ["Within 1.5 eV of the Fermi level the density of states, per eV and atom and averaged over about 0.1 eV, is highest (0.73) at the upper end of that range. Within 1.5 eV of the Fermi level it is lowest (0.36) at −0.90 eV.", "The remaining notes are on the crystal's structure and ground state.", "The crystal lies 18 meV per atom above another structure of this formula, one from Alexandria in space group Pnma."]}, "run_times": {"this_property": ["Our DFT code, r²SCAN single point with density of states (8 atoms, 405 k-points, 2,601-point k-mesh for the density of states): 27 s on 16 vCPUs (AMD EPYC)."]}}